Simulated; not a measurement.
{"formula": "PdSeO3", "space_group": "P2_1/m", "property": "effective masses", "method": {"name": "r²SCAN+rVV10 without spin–orbit coupling or phonons, as the bare bands' conductivity masses, averaged over each edge's carriers at 300 K", "program": "The DFT code and BoltzTraP2 26.3.1", "known_error": "We have no test on the edges of a gap that may lie between d levels, whose masses depend strongly on the functional."}, "notes": ["The layers lie in the ab plane.", "A carrier's mass is the harmonic mean over directions.", "The distance to the next band is the least at one k-point, among the states within 0.1 eV of the edge.", "Coordinates of k are in the reciprocal axes of the conventional cell.", "The remaining notes are on the crystal's structure and ground state.", "In our tests on compounds of Rh, Ir, Pd, Pt or Au with oxygen or a halogen, the gap in r²SCAN+rVV10 was typically 30 to 50% narrower than HSE06's, which may itself be too wide."], "caution": "Some of these results are doubtful; see the notes after them.", "values": {"electron_mass_mₑ": 2.2, "electron_masses_by_direction_mₑ": {"at 21° from the normal to the bc plane": 1.1, "at 21° from c": 3.4, "along b": 8.6}, "electron_mass_within_layers_mₑ": 2.2, "electron_density_of_states_mass_mₑ": 5.0, "effective_density_of_conduction_states_at_300_K_per_cm3": 2.8e+20, "conduction_bottom_at": "near k = (0, 0.13, 0)", "distance_to_the_next_conduction_band_eV": 0.0, "hole_mass_mₑ": 2.2, "hole_masses_by_direction_mₑ": {"along b": 1.1, "at 30° from the normal to the bc plane": 3.1, "at 30° from c": 6.9}, "hole_mass_within_layers_mₑ": 1.7, "hole_density_of_states_mass_mₑ": 2.7, "effective_density_of_valence_states_at_300_K_per_cm3": 1.1e+20, "valence_top_at": "zone-boundary point k = (0.5, 0, 0)", "distance_to_the_next_valence_band_eV": 0.7}, "structure": {"cell": {"a": 3.87, "b": 6.385, "c": 6.112, "beta": 96.4}, "sites": [["Pd", "2a", 0, 0, 0], ["Se", "2e", 0.4376, 0.25, 0.6696], ["O", "2e", 0.2926, 0.25, 0.9411], ["O", "4f", 0.2965, 0.5395, 0.2901]], "relaxed_in": "r²SCAN+rVV10", "starting_structure": "a measured one from the Crystallography Open Database"}, "ground_state": {"method": "r²SCAN+rVV10", "program": "dft", "energy_above_hull_meV_per_atom": 5, "magnetic_order": "none"}, "notes_on_the_results": {"notes": ["HSE06 puts the conduction bottom at Γ, so the electrons' masses may differ from these.", "The gap of these bands, 1.38 eV, is well under HSE06's with spin–orbit coupling, 2.79, so their edges may be other states than the real ones, or have other shapes."]}, "run_times": {"this_property": ["r²SCAN+rVV10 single point with band energies, 5 runs (10 atoms, 60 k-points): from 5 s (bands at 111 k-points) to 9 s (bands at 292 k-points) on 16 vCPUs (AMD EPYC), summing to 34 s.", "r²SCAN+rVV10 single point with band energies (10 atoms, 60 k-points, bands at 1 k-point): 9 s on 4 vCPUs (Intel Xeon).", "BoltzTraP2, band interpolation and Boltzmann transport (10 atoms, 4 bands, 624 irreducible k-points): 7 s on 4 vCPUs (Intel Xeon).", "Together these used 10 vCPU-minutes."]}}